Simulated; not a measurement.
{"formula": "Pb2ZrTiO6", "space_group": "R3m", "property": "band gap under pressure", "method": {"name": "r²SCAN, from cells of slightly less and more volume with the shape and atoms relaxed, at 0 K", "program": "dft", "known_error": "In our tests of r²SCAN on nine mostly stiff crystals without moments, the gap's dE/d ln V was on average 1.0 eV from the measured one and its dE/dP 7 meV per GPa, though a soft crystal's error per GPa can be many times that."}, "notes": ["The slopes leave out spin–orbit coupling, which can change them.", "The remaining notes are on the crystal's structure and ground state.", "In a wide-gap oxide of Ti, V, Nb, Ta, Mo or W, the gap in r²SCAN is typically 0 to 15% below the measured edge of absorption, by our tests."], "caution": "Some of these results are doubtful; see the notes after them.", "structure": {"cell": {"a": 5.735, "c": 14.245}, "sites": [["Pb", "3a", 0, 0, 0], ["Pb", "3a", 0, 0, 0.4975], ["Zr", "3a", 0, 0, 0.7296], ["Ti", "3a", 0, 0, 0.2297], ["O", "9b", 0.1667, 0.8333, 0.2936], ["O", "9b", 0.1768, 0.8232, 0.7987]], "relaxed_in": "r²SCAN", "starting_structure": "a calculated one from the Materials Project"}, "values": {"gap_slope_with_pressure_meV_per_GPa": null, "gap_slope_with_log_volume_eV": null, "least_direct_gap_slope_with_log_volume_eV": 1.41, "hydrostatic_bulk_modulus_GPa": 129}, "measured": ["Measured on PbZr0.5Ti0.5O3 (alloy): bulk modulus 76 GPa (ceramic, sample possibly porous)."], "ground_state": {"method": "r²SCAN", "program": "dft", "energy_above_hull_meV_per_atom": 31, "band_gap_eV": 3.0, "band_gap_with_spin_orbit_eV": 2.96, "magnetic_order": "none"}, "notes_on_the_results": {"notes": ["With 2% less and more volume (steps of 0.02 in ln V), and the shape and atoms relaxed, the pressure changes by +2.76 and −2.39 GPa, which is a bulk modulus of 129 GPa. Each 1% of volume changes a by 0.28% and c by 0.45%.", "The r²SCAN gap changes by −38 meV when squeezed and by +48 meV when stretched. Those make no single slope. The squeezed side alone gives a dE/d ln V of 1.90 eV and the stretched side 2.42, and neither counts as a result.", "The least direct gap changes by −26 meV when squeezed and by +30 meV when stretched, so its dE/d ln V is 1.41 eV and its dE/dP is −11.0 meV per GPa.", "The remaining notes are on the crystal's structure and ground state.", "Another structure of this formula, one from the Materials Project in space group P4mm, lies 10 meV per atom below the crystal."]}, "run_times": {"this_property": ["r²SCAN relaxation in a fixed cell, 5 runs (10 atoms, 7×7×7 k-mesh): from 8 s (2 steps) to 18 s (6 steps) on 16 vCPUs (AMD EPYC), summing to 61 s.", "r²SCAN single point with band energies, 3 runs (10 atoms, 4×4×4 k-mesh, bands at 36 k-points): 9 s each on 4 vCPUs (AMD EPYC), summing to 27 s.", "Together these used 18 vCPU-minutes."]}}